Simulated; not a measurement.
{"material": "amorphous Al₁O₀.₆N₀.₆ on GaAs", "family": "amorphous insulators on silicon, germanium and other cubic channels", "design": {"channel": "GaAs", "host": "Al", "guest": "Al", "share": 0.5, "nitrogen": 0.5}, "what": "one periodic stack of amorphous Al₁O₀.₆N₀.₆ and GaAs(001), with two interfaces", "formula": "Al77Ga48As40N51O51", "method": "A stack is periodic, with two abrupt interfaces on GaAs(001), and has no native oxide, interlayer, hydrogen or fixed charge. Both of the channel's faces end in Ga. The insulator has just enough extra anions to take the electrons of the faces' cut bonds. The insulator was melted and quenched between the faces by the learned potential PET-MAD, with every mass set to 25 u, under restraints that keep the channel whole, its back bonds free of anions, the anions apart and the film unpolarised. Then r²SCAN relaxed it for up to about eight steps at one k-point, with the channel's inner planes held, and lined up the two sides by the potentials at their atoms. The insulator's edges are medians over 6 cells of the glass alone, which PET-MAD quenched and r²SCAN relaxed. They are from PBE0 with 1/ε∞ of exact exchange, in one snapshot of PET-MAD's zero-point and 300 K vibrations. The channel's edges are HSE06's at r²SCAN's lattice, with the valence edge raised as spin–orbit coupling raises r²SCAN's. The code is our DFT code, but for the channel's lattice and spin–orbit shift and the glass's ε∞, which are VASP's.", "check_against_measurements": {"summary": "This method failed its check, against internal photoemission from one group on 12 channels and photoemission from seven groups on silicon. Between channels, a change in the insulator's conduction edge over the channel's valence edge was 0.68 eV off (root mean square), where 0.5 was allowed and predicting no change gives 0.70. A change of insulator was 0.69 eV off for electrons, against 0.64, and 0.87 for holes, against 0.92. Without silica, both were about twice as far off as predicting no change. Against internal photoemission, the conduction edges of insulators other than silica lay 0.5 eV too low on silicon, on average, and 0.5 eV too high on germanium. Barriers for holes were 0.7 eV too high on average, and Al₂O₃'s and HfO₂'s on silicon 0.9 to 2.3 eV too high. Nine of the alloy channels weren't compared, SiGe among them. The channel's gap, which the barrier for electrons subtracts, is unchecked, as are the density, the permittivity and the bonds.", "properties": {}}, "caveats": ["The potential feels no long-range field, and it sets where the ions near the interface end up, and so the interface's dipole. Melting eight pairs again in r²SCAN moved their mean barriers by up to 0.7 eV, and the standard errors leave that out.", "A stack has a gap if r²SCAN gives it over 0.3 eV at its one k-point. The others are averaged in, and the mean is unsound if they are the majority.", "By our own rule, a cell is partly crystallised if its cations' strongest Bragg peak is over half a perfect crystal's. Glassy ones have 0.15 to 0.4 of it, and some lie between.", "The hybrid's gaps of these glasses can miss those of real films by about 2 eV either way. Silica's is 9.9 eV against a measured 8.9 (Afanas'ev and Stesmans, 2000)."], "against_photoemission": "This very pair wasn't compared. In the check's Al₂O₃ on GaAs, the insulator's conduction edge over the channel's valence edge is 0.12 eV below one group's measured value, and the barrier for holes is 1.19 eV above what follows from that group's gap of the insulator. Nitrogen moves the valence edge, and this design may miss by another amount.", "this_stack": {"electron_barrier_ev": 1.279, "hole_barrier_ev": 2.188, "r2scan_gap_at_one_k_point_ev": 0.125}, "mean_of_all_stacks": {"electron_barrier_ev": 1.253, "hole_barrier_ev": 2.214, "percent_with_a_gap": 90.0}, "partly_crystallised": false, "strongest_bragg_peak_of_the_cations": 0.14, "mean_atom_of_the_channel_faces": {"bonds_to_insulator_anions": 1.75, "bonds_to_insulator_cations": 0.312, "bonds_along_the_face": 0.125, "share_with_under_four_bonds": 0.25}, "largest_force_left_ev_angstrom": 0.183, "quench_ps": 13.8, "structure_from_learned_potential": {"lattice_angstrom": [[11.336, 0.0, 0.0], [0.0, 11.336, 0.0], [0.0, 0.0, 33.163]], "sites_fractional": [["Ga", 0.9511, 0.9483, 0.4332], ["Ga", 0.2796, 0.3303, 0.4346], ["Ga", 0.9858, 0.5011, 0.4197], ["Ga", 0.2492, 0.8372, 0.4417], ["Ga", 0.4593, 0.0016, 0.4234], ["Ga", 0.747, 0.2725, 0.4266], ["Ga", 0.5038, 0.5043, 0.4231], ["Ga", 0.7944, 0.8024, 0.423], ["As", 0.1318, 0.3871, 0.3826], ["As", 0.3636, 0.1535, 0.3862], ["As", 0.1193, 0.89, 0.3871], ["As", 0.3723, 0.6464, 0.3894], ["As", 0.6231, 0.3792, 0.3785], ["As", 0.8745, 0.1261, 0.3918], ["As", 0.617, 0.8848, 0.3887], ["As", 0.8674, 0.6389, 0.3806], ["Ga", 0.0028, 0.2491, 0.345], ["Ga", 0.2522, 0.0089, 0.3436], ["Ga", 0.0059, 0.752, 0.342], ["Ga", 0.2605, 0.5141, 0.343], ["Ga", 0.4992, 0.2507, 0.3405], ["Ga", 0.7485, 0.0075, 0.3451], ["Ga", 0.4999, 0.7501, 0.3436], ["Ga", 0.7515, 0.5037, 0.34], ["As", 0.125, 0.125, 0.2991], ["As", 0.375, 0.375, 0.2991], ["As", 0.125, 0.625, 0.2991], ["As", 0.375, 0.875, 0.2991], ["As", 0.625, 0.125, 0.2991], ["As", 0.875, 0.375, 0.2991], ["As", 0.625, 0.625, 0.2991], ["As", 0.875, 0.875, 0.2991], ["Ga", 0.0, 0.0, 0.2564], ["Ga", 0.25, 0.25, 0.2564], ["Ga", 0.0, 0.5, 0.2564], ["Ga", 0.25, 0.75, 0.2564], ["Ga", 0.5, 0.0, 0.2564], ["Ga", 0.75, 0.25, 0.2564], ["Ga", 0.5, 0.5, 0.2564], ["Ga", 0.75, 0.75, 0.2564], ["As", 0.125, 0.375, 0.2137], ["As", 0.375, 0.125, 0.2137], ["As", 0.125, 0.875, 0.2137], ["As", 0.375, 0.625, 0.2137], ["As", 0.625, 0.375, 0.2137], ["As", 0.875, 0.125, 0.2137], ["As", 0.625, 0.875, 0.2137], ["As", 0.875, 0.625, 0.2137], ["Ga", 0.0, 0.25, 0.1709], ["Ga", 0.25, 0.0, 0.1709], ["Ga", 0.0, 0.75, 0.1709], ["Ga", 0.25, 0.5, 0.1709], ["Ga", 0.5, 0.25, 0.1709], ["Ga", 0.75, 0.0, 0.1709], ["Ga", 0.5, 0.75, 0.1709], ["Ga", 0.75, 0.5, 0.1709], ["As", 0.125, 0.125, 0.1282], ["As", 0.375, 0.375, 0.1282], ["As", 0.125, 0.625, 0.1282], ["As", 0.375, 0.875, 0.1282], ["As", 0.625, 0.125, 0.1282], ["As", 0.875, 0.375, 0.1282], ["As", 0.625, 0.625, 0.1282], ["As", 0.875, 0.875, 0.1282], ["Ga", 0.0025, 0.9993, 0.086], ["Ga", 0.2398, 0.2576, 0.0844], ["Ga", 0.0101, 0.4952, 0.0809], ["Ga", 0.2563, 0.7439, 0.0826], ["Ga", 0.4996, 0.0013, 0.0863], ["Ga", 0.7507, 0.2514, 0.0893], ["Ga", 0.4988, 0.5077, 0.0828], ["Ga", 0.7527, 0.7484, 0.0846], ["As", 0.1367, 0.3728, 0.0345], ["As", 0.3814, 0.1413, 0.0448], ["As", 0.1315, 0.8763, 0.0411], ["As", 0.3885, 0.6346, 0.0305], ["As", 0.642, 0.3867, 0.0465], ["As", 0.8742, 0.1298, 0.0477], ["As", 0.6229, 0.875, 0.0447], ["As", 0.8912, 0.643, 0.0394], ["Ga", 0.9656, 0.2626, 0.0002], ["Ga", 0.2872, 0.9855, 0.0086], ["Ga", 0.0433, 0.7408, 0.9912], ["Ga", 0.2787, 0.5394, 0.9733], ["Ga", 0.5269, 0.2579, 0.0054], ["Ga", 0.7333, 0.0226, 0.0092], ["Ga", 0.503, 0.7934, 0.9891], ["Ga", 0.7992, 0.4789, 0.0064], ["O", 0.8526, 0.832, 0.619], ["O", 0.7933, 0.224, 0.822], ["N", 0.7794, 0.9347, 0.8841], ["Al", 0.4103, 0.3568, 0.8267], ["O", 0.9646, 0.4127, 0.5928], ["Al", 0.2536, 0.5416, 0.7379], ["N", 0.7207, 0.3963, 0.723], ["Al", 0.64, 0.2106, 0.603], ["O", 0.0785, 0.2506, 0.8176], ["N", 0.177, 0.6881, 0.8683], ["O", 0.2915, 0.7292, 0.5801], ["Al", 0.1404, 0.6652, 0.5765], ["N", 0.8691, 0.2497, 0.6579], ["Al", 0.3967, 0.8408, 0.505], ["O", 0.2454, 0.259, 0.7538], ["O", 0.7723, 0.7629, 0.4779], ["O", 0.0709, 0.1002, 0.6943], ["Al", 0.0193, 0.0773, 0.5106], ["O", 0.7919, 0.9729, 0.9604], ["O", 0.8063, 0.1437, 0.7409], ["Al", 0.7153, 0.2836, 0.8682], ["Al", 0.6939, 0.6483, 0.6415], ["Al", 0.2986, 0.9356, 0.7643], ["Al", 0.0175, 0.7108, 0.7407], ["Al", 0.4424, 0.92, 0.9216], ["Al", 0.6382, 0.6891, 0.4916], ["O", 0.5198, 0.391, 0.5446], ["O", 0.831, 0.9814, 0.6813], ["Al", 0.6068, 0.4007, 0.6811], ["Al", 0.8779, 0.8242, 0.5148], ["Al", 0.0911, 0.6863, 0.917], ["Al", 0.977, 0.5627, 0.5115], ["N", 0.8906, 0.1638, 0.521], ["Al", 0.4936, 0.1194, 0.794], ["Al", 0.213, 0.8459, 0.8535], ["Al", 0.6046, 0.5243, 0.8492], ["Al", 0.0148, 0.4893, 0.9478], ["Al", 0.1922, 0.1338, 0.726], ["Al", 0.2173, 0.1818, 0.8009], ["O", 0.5527, 0.8087, 0.7088], ["Al", 0.5844, 0.5125, 0.5735], ["O", 0.045, 0.8138, 0.9416], ["Al", 0.3369, 0.3122, 0.7105], ["O", 0.6574, 0.3275, 0.6382], ["N", 0.1629, 0.1153, 0.5345], ["Al", 0.3836, 0.1206, 0.8767], ["O", 0.5972, 0.2244, 0.7741], ["Al", 0.3221, 0.0631, 0.5126], ["Al", 0.2241, 0.2636, 0.5197], ["O", 0.0788, 0.3659, 0.9157], ["Al", 0.9935, 0.8911, 0.6063], ["O", 0.4639, 0.5445, 0.6022], ["O", 0.135, 0.4733, 0.7653], ["O", 0.0384, 0.8572, 0.6558], ["O", 0.8071, 0.6892, 0.6783], ["N", 0.2732, 0.7461, 0.4869], ["N", 0.7224, 0.0666, 0.6052], ["O", 0.9582, 0.1325, 0.88], ["N", 0.4218, 0.3937, 0.4538], ["Al", 0.2483, 0.8802, 0.5791], ["N", 0.143, 0.6516, 0.7085], ["Al", 0.8864, 0.8944, 0.8443], ["O", 0.0738, 0.753, 0.7881], ["Al", 0.3056, 0.5735, 0.8698], ["N", 0.3254, 0.2451, 0.9026], ["O", 0.1712, 0.3081, 0.4741], ["N", 0.2834, 0.4513, 0.6938], ["N", 0.7204, 0.1618, 0.9032], ["O", 0.6167, 0.1189, 0.989], ["Al", 0.1605, 0.531, 0.6693], ["O", 0.5304, 0.7892, 0.4925], ["N", 0.9822, 0.9334, 0.4885], ["Al", 0.1806, 0.6219, 0.487], ["Al", 0.9615, 0.2609, 0.9119], ["Al", 0.5088, 0.3189, 0.4938], ["Al", 0.5949, 0.1654, 0.9381], ["N", 0.8797, 0.7279, 0.8381], ["Al", 0.0081, 0.4592, 0.7324], ["N", 0.3714, 0.1838, 0.8222], ["O", 0.651, 0.6132, 0.5377], ["O", 0.2966, 0.8327, 0.8046], ["Al", 0.8056, 0.2986, 0.5226], ["Al", 0.8965, 0.4845, 0.8719], ["Al", 0.8448, 0.5856, 0.801], ["N", 0.3719, 0.6562, 0.7424], ["N", 0.3884, 0.2139, 0.5165], ["O", 0.1176, 0.2579, 0.6257], ["Al", 0.7195, 0.8565, 0.933], ["N", 0.9652, 0.8678, 0.73], ["O", 0.6359, 0.5655, 0.457], ["N", 0.6765, 0.3073, 0.4801], ["N", 0.4699, 0.1954, 0.6035], ["O", 0.0994, 0.8235, 0.5751], ["Al", 0.941, 0.157, 0.8276], ["Al", 0.508, 0.8459, 0.658], ["O", 0.942, 0.1667, 0.953], ["N", 0.9059, 0.0108, 0.8007], ["N", 0.4694, 0.4449, 0.7817], ["O", 0.4897, 0.298, 0.6917], ["N", 0.9632, 0.5863, 0.9063], ["Al", 0.7251, 0.8993, 0.5989], ["O", 0.7461, 0.5555, 0.8728], ["N", 0.0484, 0.582, 0.462], ["Al", 0.4852, 0.6578, 0.7013], ["Al", 0.4449, 0.3578, 0.9147], ["Al", 0.0245, 0.2779, 0.6716], ["Al", 0.8436, 0.9881, 0.7387], ["Al", 0.8383, 0.071, 0.5623], ["N", 0.6117, 0.5695, 0.6844], ["N", 0.9001, 0.5859, 0.7461], ["Al", 0.1106, 0.4136, 0.8146], ["N", 0.4485, 0.6288, 0.8451], ["O", 0.6117, 0.0584, 0.8235], ["N", 0.3112, 0.1571, 0.6879], ["Al", 0.852, 0.0929, 0.6425], ["O", 0.5325, 0.7756, 0.7934], ["O", 0.1299, 0.5706, 0.5343], ["N", 0.5109, 0.0602, 0.9043], ["N", 0.844, 0.463, 0.5165], ["Al", 0.4552, 0.6111, 0.7881], ["N", 0.3738, 0.9471, 0.5491], ["Al", 0.4053, 0.0399, 0.5963], ["Al", 0.5682, 0.8819, 0.7563], ["N", 0.1838, 0.553, 0.6157], ["N", 0.979, 0.5087, 0.8251], ["N", 0.3877, 0.7247, 0.6605], ["Al", 0.6197, 0.387, 0.7698], ["Al", 0.4539, 0.17, 0.6611], ["N", 0.2446, 0.9074, 0.7087], ["N", 0.562, 0.8258, 0.9384], ["Al", 0.2271, 0.3649, 0.8969], ["N", 0.9694, 0.0507, 0.5999], ["Al", 0.0806, 0.9396, 0.6982], ["Al", 0.7235, 0.1191, 0.7869], ["Al", 0.3024, 0.0051, 0.667], ["Al", 0.6513, 0.0373, 0.8746], ["N", 0.3559, 0.9018, 0.8741], ["N", 0.254, 0.4289, 0.8431], ["O", 0.6987, 0.9615, 0.7582], ["N", 0.1748, 0.0395, 0.7742], ["N", 0.904, 0.401, 0.9741], ["Al", 0.8018, 0.5809, 0.5563], ["O", 0.7868, 0.7248, 0.9384], ["O", 0.9745, 0.3076, 0.7293], ["O", 0.7916, 0.9181, 0.549], ["Al", 0.7652, 0.5636, 0.7132], ["N", 0.3548, 0.9644, 0.4653], ["Al", 0.8274, 0.2732, 0.7137], ["O", 0.2462, 0.3467, 0.5652], ["Al", 0.0486, 0.9267, 0.7897], ["O", 0.0355, 0.4421, 0.678], ["O", 0.3647, 0.9065, 0.9697], ["N", 0.3278, 0.4875, 0.9203], ["O", 0.4492, 0.9928, 0.7637], ["N", 0.7343, 0.5305, 0.6042], ["Al", 0.0395, 0.6713, 0.834], ["N", 0.9157, 0.6864, 0.5417], ["O", 0.7452, 0.2893, 0.5722], ["Al", 0.122, 0.1187, 0.5962], ["Al", 0.8839, 0.83, 0.6737], ["Al", 0.43, 0.7973, 0.8353], ["O", 0.6266, 0.7948, 0.6248], ["N", 0.5379, 0.3089, 0.9534], ["Al", 0.2755, 0.7473, 0.7028], ["Al", 0.3445, 0.6262, 0.6169], ["N", 0.1265, 0.6009, 0.9651], ["O", 0.0692, 0.9059, 0.8445], ["N", 0.2403, 0.0111, 0.6143], ["Al", 0.4045, 0.3008, 0.5663], ["N", 0.4611, 0.997, 0.6488], ["N", 0.5555, 0.3715, 0.8639], ["Al", 0.7465, 0.4603, 0.4718], ["Al", 0.8204, 0.3741, 0.6139], ["O", 0.8541, 0.346, 0.8852], ["Al", 0.849, 0.0651, 0.9193], ["Al", 0.1201, 0.4018, 0.598], ["O", 0.8471, 0.412, 0.4334], ["Al", 0.8316, 0.6789, 0.8928], ["O", 0.6966, 0.5129, 0.8001]]}, "structure_after_r2scan": {"lattice_angstrom": [[11.336, 0.0, 0.0], [0.0, 11.336, 0.0], [0.0, 0.0, 33.163]], "sites_fractional": [["Ga", 0.9427, 0.9352, 0.429], ["Ga", 0.273, 0.3116, 0.4355], ["Ga", 0.9769, 0.4898, 0.4194], ["Ga", 0.1701, 0.8578, 0.4642], ["Ga", 0.4284, 0.9816, 0.4254], ["Ga", 0.7432, 0.2578, 0.4262], ["Ga", 0.4987, 0.4872, 0.4263], ["Ga", 0.7812, 0.7943, 0.4233], ["As", 0.1276, 0.3791, 0.3836], ["As", 0.355, 0.1432, 0.3869], ["As", 0.1247, 0.8676, 0.3876], ["As", 0.3743, 0.6266, 0.3875], ["As", 0.6186, 0.3699, 0.3781], ["As", 0.8742, 0.1192, 0.3899], ["As", 0.6038, 0.8811, 0.3905], ["As", 0.8615, 0.632, 0.3812], ["Ga", 0.0003, 0.2464, 0.3444], ["Ga", 0.2441, 0.9995, 0.3442], ["Ga", 0.9997, 0.7474, 0.3425], ["Ga", 0.2523, 0.5052, 0.3428], ["Ga", 0.4913, 0.2424, 0.341], ["Ga", 0.7421, 0.0009, 0.3455], ["Ga", 0.4963, 0.7472, 0.3439], ["Ga", 0.7467, 0.4998, 0.3405], ["As", 0.125, 0.125, 0.2991], ["As", 0.375, 0.375, 0.2991], ["As", 0.125, 0.625, 0.2991], ["As", 0.375, 0.875, 0.2991], ["As", 0.625, 0.125, 0.2991], ["As", 0.875, 0.375, 0.2991], ["As", 0.625, 0.625, 0.2991], ["As", 0.875, 0.875, 0.2991], ["Ga", 0.0, 0.0, 0.2564], ["Ga", 0.25, 0.25, 0.2564], ["Ga", 0.0, 0.5, 0.2564], ["Ga", 0.25, 0.75, 0.2564], ["Ga", 0.5, 0.0, 0.2564], ["Ga", 0.75, 0.25, 0.2564], ["Ga", 0.5, 0.5, 0.2564], ["Ga", 0.75, 0.75, 0.2564], ["As", 0.125, 0.375, 0.2137], ["As", 0.375, 0.125, 0.2137], ["As", 0.125, 0.875, 0.2137], ["As", 0.375, 0.625, 0.2137], ["As", 0.625, 0.375, 0.2137], ["As", 0.875, 0.125, 0.2137], ["As", 0.625, 0.875, 0.2137], ["As", 0.875, 0.625, 0.2137], ["Ga", 0.0, 0.25, 0.1709], ["Ga", 0.25, 0.0, 0.1709], ["Ga", 0.0, 0.75, 0.1709], ["Ga", 0.25, 0.5, 0.1709], ["Ga", 0.5, 0.25, 0.1709], ["Ga", 0.75, 0.0, 0.1709], ["Ga", 0.5, 0.75, 0.1709], ["Ga", 0.75, 0.5, 0.1709], ["As", 0.125, 0.125, 0.1282], ["As", 0.375, 0.375, 0.1282], ["As", 0.125, 0.625, 0.1282], ["As", 0.375, 0.875, 0.1282], ["As", 0.625, 0.125, 0.1282], ["As", 0.875, 0.375, 0.1282], ["As", 0.625, 0.625, 0.1282], ["As", 0.875, 0.875, 0.1282], ["Ga", 0.0053, 0.9953, 0.0862], ["Ga", 0.2442, 0.2531, 0.0841], ["Ga", 0.0126, 0.4922, 0.0805], ["Ga", 0.2565, 0.7418, 0.0825], ["Ga", 0.5007, 0.9989, 0.0869], ["Ga", 0.7517, 0.2498, 0.0891], ["Ga", 0.4982, 0.5054, 0.0835], ["Ga", 0.7556, 0.7445, 0.0859], ["As", 0.1369, 0.3641, 0.0338], ["As", 0.381, 0.1317, 0.0444], ["As", 0.1265, 0.8686, 0.0403], ["As", 0.3833, 0.6238, 0.032], ["As", 0.6386, 0.3822, 0.0467], ["As", 0.872, 0.1208, 0.0488], ["As", 0.6221, 0.8666, 0.0474], ["As", 0.8905, 0.6372, 0.04], ["Ga", 0.9614, 0.2503, 0.0011], ["Ga", 0.2852, 0.9741, 0.0087], ["Ga", 0.0416, 0.725, 0.991], ["Ga", 0.272, 0.517, 0.9759], ["Ga", 0.5315, 0.2435, 0.0068], ["Ga", 0.7357, 0.0063, 0.0101], ["Ga", 0.4994, 0.7793, 0.9942], ["Ga", 0.7953, 0.4745, 0.0072], ["O", 0.8522, 0.8012, 0.6185], ["O", 0.7954, 0.1878, 0.8236], ["N", 0.7674, 0.9035, 0.8859], ["Al", 0.4111, 0.3286, 0.827], ["O", 0.9631, 0.3799, 0.5955], ["Al", 0.2491, 0.5078, 0.7379], ["N", 0.7218, 0.3618, 0.7231], ["Al", 0.6374, 0.1788, 0.6032], ["O", 0.0788, 0.2187, 0.8198], ["N", 0.1765, 0.6563, 0.8687], ["O", 0.2923, 0.7019, 0.5819], ["Al", 0.144, 0.6382, 0.5763], ["N", 0.8646, 0.2194, 0.6575], ["Al", 0.3823, 0.8209, 0.503], ["O", 0.2425, 0.2259, 0.7549], ["O", 0.7632, 0.7506, 0.4785], ["O", 0.067, 0.0489, 0.6977], ["Al", 0.0256, 0.0623, 0.51], ["O", 0.7985, 0.9481, 0.9626], ["O", 0.815, 0.1099, 0.7427], ["Al", 0.7162, 0.252, 0.8691], ["Al", 0.6917, 0.6173, 0.6415], ["Al", 0.301, 0.9027, 0.7652], ["Al", 0.0126, 0.6827, 0.7431], ["Al", 0.4455, 0.8889, 0.9235], ["Al", 0.6298, 0.6718, 0.4919], ["O", 0.5196, 0.367, 0.5453], ["O", 0.8244, 0.95, 0.6799], ["Al", 0.6047, 0.3673, 0.6815], ["Al", 0.8775, 0.7959, 0.5142], ["Al", 0.0899, 0.6648, 0.9171], ["Al", 0.9731, 0.5341, 0.5122], ["N", 0.8885, 0.1343, 0.5197], ["Al", 0.4939, 0.0873, 0.7954], ["Al", 0.2341, 0.809, 0.8552], ["Al", 0.6047, 0.4907, 0.8496], ["Al", 0.0125, 0.4703, 0.9492], ["Al", 0.1839, 0.1003, 0.7268], ["Al", 0.2184, 0.1501, 0.8017], ["O", 0.5535, 0.7783, 0.7091], ["Al", 0.5798, 0.4893, 0.5736], ["O", 0.0435, 0.7937, 0.9411], ["Al", 0.3283, 0.2783, 0.7103], ["O", 0.6557, 0.2979, 0.6378], ["N", 0.1629, 0.0961, 0.5381], ["Al", 0.3871, 0.1128, 0.8793], ["O", 0.6002, 0.1889, 0.7746], ["Al", 0.321, 0.0439, 0.5164], ["Al", 0.2248, 0.2426, 0.5209], ["O", 0.0777, 0.3427, 0.9182], ["Al", 0.9938, 0.8612, 0.6064], ["O", 0.4605, 0.5133, 0.6038], ["O", 0.1317, 0.4433, 0.767], ["O", 0.0387, 0.8213, 0.6551], ["O", 0.8066, 0.6533, 0.6775], ["N", 0.2454, 0.7378, 0.4934], ["N", 0.7216, 0.0361, 0.6047], ["O", 0.9569, 0.1028, 0.883], ["N", 0.4133, 0.3794, 0.4567], ["Al", 0.2472, 0.852, 0.5788], ["N", 0.1415, 0.6224, 0.7115], ["Al", 0.8518, 0.8591, 0.8416], ["O", 0.0676, 0.7334, 0.7908], ["Al", 0.307, 0.5463, 0.8705], ["N", 0.325, 0.2266, 0.9077], ["O", 0.1666, 0.2768, 0.475], ["N", 0.2654, 0.4143, 0.6941], ["N", 0.7163, 0.132, 0.9049], ["O", 0.618, 0.1023, 0.9908], ["Al", 0.1518, 0.5076, 0.6699], ["O", 0.5123, 0.7614, 0.4888], ["N", 0.0105, 0.9139, 0.4843], ["Al", 0.1732, 0.602, 0.4878], ["Al", 0.9648, 0.2336, 0.9125], ["Al", 0.5049, 0.2978, 0.4945], ["Al", 0.5914, 0.1433, 0.9397], ["N", 0.8739, 0.6975, 0.8392], ["Al", 0.0065, 0.4315, 0.7329], ["N", 0.3728, 0.1563, 0.8244], ["O", 0.6442, 0.597, 0.5388], ["O", 0.3094, 0.7976, 0.8049], ["Al", 0.8007, 0.2696, 0.5217], ["Al", 0.8952, 0.4562, 0.8735], ["Al", 0.8435, 0.5511, 0.8017], ["N", 0.373, 0.6173, 0.7424], ["N", 0.3878, 0.1933, 0.518], ["O", 0.1175, 0.2339, 0.6269], ["Al", 0.7224, 0.8299, 0.9366], ["N", 0.9508, 0.8258, 0.7268], ["O", 0.6315, 0.545, 0.4591], ["N", 0.6727, 0.2853, 0.4801], ["N", 0.4672, 0.1658, 0.6046], ["O", 0.0983, 0.7943, 0.5747], ["Al", 0.9427, 0.1214, 0.8302], ["Al", 0.5062, 0.8161, 0.6582], ["O", 0.9389, 0.1494, 0.9552], ["N", 0.9119, 0.9728, 0.8055], ["N", 0.4719, 0.4066, 0.7813], ["O", 0.4836, 0.2687, 0.6919], ["N", 0.9622, 0.5623, 0.9067], ["Al", 0.7261, 0.8697, 0.5986], ["O", 0.7431, 0.5255, 0.8748], ["N", 0.0417, 0.5612, 0.4631], ["Al", 0.4873, 0.6268, 0.7017], ["Al", 0.4457, 0.3403, 0.9165], ["Al", 0.0139, 0.2731, 0.6669], ["Al", 0.8439, 0.9528, 0.7355], ["Al", 0.8395, 0.0447, 0.5624], ["N", 0.6121, 0.5362, 0.6853], ["N", 0.8972, 0.5545, 0.7478], ["Al", 0.11, 0.3835, 0.8161], ["N", 0.4545, 0.588, 0.844], ["O", 0.6121, 0.0273, 0.8252], ["N", 0.3059, 0.1237, 0.6893], ["Al", 0.8522, 0.0621, 0.6422], ["O", 0.5445, 0.7376, 0.7926], ["O", 0.1261, 0.5399, 0.535], ["N", 0.5032, 0.0361, 0.9065], ["N", 0.8391, 0.4361, 0.518], ["Al", 0.4574, 0.5697, 0.7869], ["N", 0.3738, 0.9223, 0.5503], ["Al", 0.403, 0.0099, 0.5978], ["Al", 0.5709, 0.8502, 0.7564], ["N", 0.1809, 0.5275, 0.6166], ["N", 0.978, 0.4796, 0.8268], ["N", 0.3879, 0.693, 0.6619], ["Al", 0.6217, 0.3506, 0.7696], ["Al", 0.4479, 0.1388, 0.662], ["N", 0.2453, 0.8712, 0.7108], ["N", 0.5673, 0.8074, 0.9453], ["Al", 0.2262, 0.3441, 0.8991], ["N", 0.9689, 0.0224, 0.6005], ["Al", 0.0793, 0.8946, 0.6997], ["Al", 0.7247, 0.0859, 0.7872], ["Al", 0.2968, 0.9724, 0.6682], ["Al", 0.6431, 0.0088, 0.877], ["N", 0.379, 0.837, 0.8772], ["N", 0.2545, 0.3999, 0.8447], ["O", 0.7023, 0.9306, 0.76], ["N", 0.1791, 0.0082, 0.7763], ["N", 0.9013, 0.3907, 0.9777], ["Al", 0.7952, 0.558, 0.5557], ["O", 0.7874, 0.6958, 0.9406], ["O", 0.9794, 0.2788, 0.7259], ["O", 0.7978, 0.8923, 0.5482], ["Al", 0.7664, 0.5306, 0.7127], ["N", 0.3279, 0.9518, 0.4692], ["Al", 0.8303, 0.2382, 0.7136], ["O", 0.2479, 0.3257, 0.5663], ["Al", 0.0627, 0.9028, 0.8], ["O", 0.0175, 0.4316, 0.6775], ["O", 0.3645, 0.8873, 0.9724], ["N", 0.326, 0.4669, 0.9223], ["O", 0.4522, 0.9603, 0.7651], ["N", 0.7299, 0.502, 0.6034], ["Al", 0.0374, 0.6433, 0.8354], ["N", 0.911, 0.6599, 0.5406], ["O", 0.7427, 0.2562, 0.5717], ["Al", 0.1215, 0.0912, 0.5979], ["Al", 0.883, 0.7953, 0.6731], ["Al", 0.444, 0.7554, 0.8348], ["O", 0.6258, 0.7652, 0.625], ["N", 0.5411, 0.2906, 0.9545], ["Al", 0.277, 0.7133, 0.7044], ["Al", 0.3425, 0.5974, 0.6183], ["N", 0.1227, 0.5838, 0.9664], ["O", 0.1088, 0.8933, 0.85], ["N", 0.2381, 0.9806, 0.6153], ["Al", 0.4056, 0.2761, 0.5678], ["N", 0.4577, 0.9675, 0.6504], ["N", 0.5539, 0.3394, 0.8653], ["Al", 0.7424, 0.4395, 0.473], ["Al", 0.8125, 0.3457, 0.6125], ["O", 0.8544, 0.3168, 0.8867], ["Al", 0.8475, 0.0395, 0.9206], ["Al", 0.1209, 0.3772, 0.5973], ["O", 0.8413, 0.3966, 0.4337], ["Al", 0.8277, 0.6502, 0.8942], ["O", 0.6979, 0.4744, 0.8016]]}, "definitions": "The barrier for holes is the channel's valence edge less the insulator's, and that for electrons is the insulator's conduction edge less the channel's. By our own rule, the glass's valence edge passes over one filled level for every 20 anions, which in oxides usually puts it 0.2 to 0.7 eV under the highest, and with nitrogen can put it further. Its conduction edge passes over up to as many empty levels that are spread over fewer than ten atoms.", "run_times": ["r²SCAN and HSE06 on the channel's crystal in our DFT code (8 atoms): 46 s on 16 vCPUs (Intel Xeon).", "melt, quench and vibrations of the glass with PET-MAD, 6 runs (132 atoms): 2,852 to 2,933 s each on 4 vCPUs (AMD EPYC).", "r²SCAN relaxation of the glass in our DFT code, 6 runs (132 atoms): 133 to 817 s each on 16 vCPUs (AMD EPYC, Intel Xeon).", "levels of the glass in our DFT code, once with HSE06 and twice with dielectric-dependent PBE0, 6 runs (132 atoms): 118 to 254 s each on 16 vCPUs (AMD EPYC, Intel Xeon).", "melt and quench of the insulator on the channel with PET-MAD, 10 runs (267 atoms): 627 to 1,463 s each on 16 vCPUs (AMD EPYC, Intel Xeon).", "r²SCAN relaxation of the stack in our DFT code, 10 runs (267 atoms): 182 to 587 s each on 16 vCPUs (AMD EPYC, Intel Xeon)."]}